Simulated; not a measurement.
{"formula": "HfIr3B4", "space_group": "P6_3/m", "property": "Bader charges", "method": {"name": "r²SCAN, with Bader's analysis of the density", "program": "our DFT code", "known_error": "In our tests on over 100 crystals, our DFT code's and VASP's mean charges of an element differed by 0.01 e in the median, and by about 0.3 e at most, in perchlorates, where our DFT code's match a calculation with all the electrons."}, "notes": ["Sites are numbered by element in the order of the structure's list, and are given only where an element's atoms differ by 0.05 e or more.", "A Bader charge is not an oxidation state: in a salt it's usually smaller, and in an alloy it also counts how the atoms share the space.", "Our own script averages the atoms' charges, and gives any maximum of the density on a bond between two like atoms of a non-metal or metalloid to those atoms.", "Electrons between the atoms, as in an electride, count as an atom's unless the density has a maximum there.", "The values leave out spin–orbit coupling."], "values": {"mean_charges_e": {"Hf": 1.97, "Ir": -0.69, "B": 0.03}, "charges_of_unlike_sites_e": {"B1": -0.1, "B2": 0.07}, "mean_basin_volumes_Å3": {"Hf": 11.1, "Ir": 16.2, "B": 6.8}}, "structure": {"cell": {"a": 7.577, "c": 3.509}, "sites": [["Hf", "2c", "1/3", "2/3", 0.25], ["Ir", "6h", 0.3325, 0.0762, 0.25], ["B", "2b", 0, 0, 0], ["B", "6h", 0.4483, 0.3976, 0.25]], "relaxed_in": "r²SCAN", "starting_structure": "a calculated one from the Materials Project"}, "ground_state": {"method": "r²SCAN", "program": "our DFT code", "energy_above_hull_meV_per_atom": 20, "magnetic_order": "none"}, "run_times": {"this_property": ["Our DFT code, r²SCAN single point with Bader charges (16 atoms, 686 k-points): 17 s on 16 vCPUs (AMD EPYC)."]}}